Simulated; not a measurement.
{"formula": "TlBr", "space_group": "Pm-3m", "property": "the band gap in LAK, TASK, mTASK or HLE17, semilocal stand-ins for a hybrid", "method": {"name": "a meta-GGA made for gaps, starting from the crystal as relaxed in r²SCAN+rVV10", "program": "VASP 6.6.1", "settings": {"functional": "mTASK"}, "run_in": "mTASK", "in_general": "Each meta-GGA is self-consistent on the ground state's structure and magnetic order, without spin–orbit coupling. In our tests against measured gaps, mean errors for s–p semiconductors and wide-gap insulators were: TASK +0.1 and −0.5 eV, mTASK +0.4 and +0.5, LAK −0.2 and −2.4, HLE17 −0.3 and −1.7, and r²SCAN −0.6 and −2.5. All were low for oxides with empty d shells, and TASK averaged −0.7 in oxides and fluorides. VASP gives the levels, and our own scripts find the band edges. Any check in GPAW calls Libxc through a wrapper of our own for LAK and HLE17, and makes some of its PAW files afresh.", "caveats": ["With Tl, Pb or Bi, mTASK's gaps lay 1.0 eV over the measured ones on average in our six tests, partly for want of spin–orbit coupling."]}, "notes": ["With Tl, Pb or Bi, mTASK's gaps lay 1.0 eV over the measured ones on average in our six tests, partly for want of spin–orbit coupling."], "structure": {"cell": {"a": 3.946}, "sites": [["Tl", "1a", 0, 0, 0], ["Br", "1b", 0.5, 0.5, 0.5]], "relaxed_in": "r²SCAN+rVV10", "starting_structure": "a measured one from the Crystallography Open Database"}, "values": {"band_gap_in_mTASK_in_eV": 3.79, "excess_of_the_least_direct_gap_over_the_band_gap_in_mTASK_in_eV": 0}, "notes_on_the_results": {"notes": ["Band gap in mTASK, by VASP, on the structure that r²SCAN+rVV10 gave: 3.79 eV, direct, at X.", "Band gap in r²SCAN+rVV10 itself, by our DFT code in the ground state: 2.18 eV, direct, at X."]}, "run_times": {"this_calculation": ["VASP, mTASK ground state and band-edge search (2 atoms, 128 k-points): 33 s on 16 vCPUs (AMD EPYC)."]}}